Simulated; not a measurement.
{"formula": "CdTcO4Br", "space_group": "C2/m", "property": "refractive index and optical absorption", "method": {"name": "r²SCAN by independent particles, moved to HSE06's gap, without excitons, local fields, phonons or spin–orbit coupling", "program": "dft", "known_error": "In our tests on 54 crystals with direct gaps over 1.2 eV, it missed the refractive index measured below the gap by 3% on average, while Abbe numbers were about a quarter too high, and absorption near the edge was often only half the measured."}, "notes": ["The onsets share the error of HSE06's gap. In our tests on 25 oxides of early transition metals to which it gave 2 to 4 eV, HSE06 missed the measured gap, mostly an edge of absorption, by 0.4 eV on average, and was usually too wide.", "Coordinates of k are in the reciprocal axes of the conventional cell.", "The remaining notes are on the crystal's structure and ground state.", "The gap of an oxide of Zn, Cd, In or tetravalent Sn in r²SCAN is often half the real one."], "structure": {"cell": {"a": 9.363, "b": 7.327, "c": 9.958, "beta": 119.72}, "sites": [["Cd", "4i", 0.1631, 0, 0.2027], ["Tc", "4i", 0.3592, 0, 0.6543], ["O", "4i", 0.2162, 0, 0.4609], ["O", "4i", 0.4473, 0, 0.3243], ["O", "8j", 0.1682, 0.3106, 0.2608], ["Br", "4i", 0.1624, 0, 0.9354]], "relaxed_in": "r²SCAN", "starting_structure": "a calculated one from the Alexandria database"}, "values": {"refractive_index_at_long_wavelengths": 1.96, "electronic_permittivity": 3.84, "refractive_index_at_589_nm": 2.04, "refractive_index_at_589_nm_by_polarisation": {"along b": 2.0, "perpendicular to the bc plane": 2.05, "along c": 2.07}, "birefringence_at_long_wavelengths": 0.058, "birefringence_at_589_nm": 0.065, "abbe_number": 14, "onset_of_direct_absorption_at_1_per_μm_eV": 3.15, "onset_above_band_gap_eV": 0.31, "onset_of_direct_absorption_at_10_per_μm_eV": 4.53, "direct_absorption_at_589_nm_per_μm": 0, "efficiency_of_an_ideal_solar_cell_0.5_μm_thick_by_direct_absorption_percent": 3.7}, "ground_state": {"method": "r²SCAN", "program": "dft", "energy_above_hull_meV_per_atom": 8, "magnetic_order": "none"}, "notes_on_the_results": {"notes": ["Every transition is moved up by 0.75 eV, which makes the least direct gap 2.86 eV, as in HSE06. That is also its band gap, to within 0.02 eV.", "The transition across r²SCAN's least direct gap, at the zone-boundary point k = (1, 0, −0.5), is forbidden or nearly so: its Kane energy 2|p|²/m is under 0.01 eV. The first transition at that point whose mean Kane energy is 1 eV or more lies 2.40 eV higher.", "Some polarisation reaches 1 per μm at 3.04 eV, and at 3.18 eV all of them do, a spread of 0.15 eV. The first polarisation lies along b and the last nearly perpendicular to the bc plane, 90° apart.", "Up to 10 eV, the mean ε₂, smoothed by 0.1 eV, has 5 peaks, of which the lowest in energy and the most prominent are 0.98 at 3.4 eV, 6.5 at 5.2 eV, 5.2 at 7.4 eV and 4.0 at 8.2 eV.", "The mean indices, the absorption, its onsets and the efficiency are from n and k averaged over the three principal polarisations, whose permittivities are the eigenvalues of the complex tensor. The electronic permittivity is the mean of those eigenvalues in the static limit, and so needn't be the mean index squared.", "Sunlight (AM1.5G) offers 2.8 mA/cm² above the band gap of 2.84 eV, of which a film 500 nm thick on a mirror, with no reflection at its front, absorbs 1.6. With only the radiative loss of a perfect absorber with that gap, a film's efficiency would be 3.7%."]}, "run_times": {"this_property": ["HSE06 single point with band energies (14 atoms, 45 k-points, bands at 6 k-points): 13 s on 16 vCPUs (AMD EPYC).", "r²SCAN single point with independent-particle optics (14 atoms, 63 k-points, 133 bands, k·p interpolation between the k-points): 44 s on 4 vCPUs (AMD EPYC).", "r²SCAN single point with independent-particle optics (14 atoms, 63 k-points, 1 k-point for the optics, 34 empty bands): 19 s on 4 vCPUs (AMD EPYC).", "Together these used 7.7 vCPU-minutes."]}}